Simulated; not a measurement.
{"step": "Hf(CH3)2(Cp)* → Hf(CH3)(Cp)* + CH3*", "abbreviations": {"Cp": "cyclopentadienyl, C5H5"}, "face": "HfN(100)", "about": "Part of a network of reactions for the thermal atomic layer deposition of HfN on itself. The slab was cut from the crystal at rev-vdW-DF2's lattice (a = 4.529 Å), and is 6.9 Å thick, with its lowest 50% of atoms held and Hf and N outermost. In rev-vdW-DF2 it had the lowest surface energy of 6 endings with the film's own formula, of 6 low-index faces that aren't polar, each in its smallest cell. In rev-vdW-DF2's tests of this slab with Cl, CO and an adatom, a finer k-mesh than the energies' moved an energy of adsorption by up to 0.02 eV (1.1%), a wider cell (where the site was the same) by 0.01 eV (0.6%), and more held layers by 0.07 eV (3.0%), where the percentages are of those energies' mean size. Its low work function can bring the program's warning of density in the vacuum, but 7.5 Å more vacuum moved the energies of NH₃, NH₂ and Br by at most 0.001 eV (0.1% of their binding). Vibrations are taken on a rigid slab, so by the reduced mass the stretch of a bond to one of its N, other than H's, can be a quarter or more too low.", "method": "Plane-wave PAW DFT in our DFT code. rev-vdW-DF2 made the structures and vibrations, from starts that learned potentials proposed, and r²SCAN+rVV10, optB88-vdW and RPBE are single points on those structures. optB88-vdW is close kin to rev-vdW-DF2, so their agreement shows little, and RPBE has no dispersion, so it binds large fragments too weakly. A star marks what is adsorbed. Each fragment is alone in its cell on a clean face, where a film that grows is crowded and rough. Energies are electronic, with no zero-point energy unless they say so. The slab is Hf40N40, with its lowest 40 atoms held, in a cell of 1.03 nm² by 25 Å, with a dipole correction. Its k-mesh is 2×2 shifted for structures and 3×3 for energies, which are extrapolated from a Gaussian smearing of 0.2 eV. Each energy had a search for lower electronic states. rev-vdW-DF2's also tested for a magnet, and the other methods have spin only where it found one. Wavenumbers are with the slab held still, so by the reduced mass the stretch of a bond to one of its atoms is too low, by up to about half where that atom is much the lighter. Reactants and products are each at their lowest found, and apart, from runs that aren't among those timed here. Atoms count as bonded within 1.22 times the sum of their covalent radii plus 0.1 Å, and hollows of different stacking aren't told apart.", "search": "The learned potential PET-MAD began 18 scans and 40 guesses with the bonds half made, and refined the lowest, which it also tried at 24 other places. Another learned potential climbed from 32 copies of the lowest tops. DFT tried 3 of the lowest paths, and a lower one may exist. Moves between sites and conformers are taken to be faster than the step. One calculator jumped between all these structures, which is the likely cause of any warning on its trajectory's energy.", "known_errors": ["Against 15 barriers of small molecules on Ru, Rh, Ir and NiAl, derived from measurements (three are those of functionals that match molecular beams, one of them RPBE), the mean absolute error was 0.41 eV (46% of the mean size) in rev-vdW-DF2, 0.50 (55%) in r²SCAN+rVV10, 0.35 (39%) in optB88-vdW and 0.16 (18%) in RPBE. On average rev-vdW-DF2 put the 7 from the gas 0.56 eV (77%) too low, the 5 splittings on the surface 0.29 eV (31%) too low and the 3 recombinations 0.28 eV (22%) too high. In rev-vdW-DF2, 29 differences between them of over 0.2 eV (0.87 on average) were 58% off, and 86% had the right sign. So rev-vdW-DF2 missed our pass mark (0.2 eV and 25%, with differences under 50% off and 85% right in sign). RPBE met it. Trends between faces are barely tested. No measured case had a halogen, a precursor or a large ligand, or was on Mo or a silicide.", "In all 26 whole reactions that were checked against tabulated enthalpies (of metal halides, carbonyls and RuO₄), all four methods put the way from the gaseous precursor to the film too far uphill, by a mean 1.6 to 1.9 eV a molecule (47% to 57% of the mean size). Their spread doesn't show this error, and how it's shared among the steps is unknown.", "A random 162 steps were searched again on PET-MAD alone, about three times as hard and from another seed. In rev-vdW-DF2 its top was over 0.1 eV lower (about 14% of a typical barrier) in 24, and that much higher in 11. Only 10 of the lower ones were converged saddles that lead to the products, and those were at most 0.5 eV lower.", "As a test of the program alone, VASP made r²SCAN+rVV10 single points on the same structures for 1099 steps of smaller fragments without spin. Its barriers differed from our DFT code's by a mean 0.004 eV (0.6% of their mean size), and by at most 0.03."], "outcome": "The top is a saddle that was converged on DFT's forces, with a negative curvature along its mode. DFT relaxations from its two sides gave the structures before and after it. Those could stop at 0.05 eV/Å, so either may be a shelf and no true minimum.", "top_above_the_reactants_eV": {"rev-vdW-DF2": 0.74, "r²SCAN+rVV10": 0.67, "optB88-vdW": 0.66, "RPBE": 0.72, "range": "0.08 eV, 11% of their mean size (0.08 eV without RPBE)"}, "reaction_energy_eV": {"rev-vdW-DF2": 0.25, "r²SCAN+rVV10": 0.11, "optB88-vdW": 0.16, "RPBE": -0.03, "range": "0.28 eV, 204% of their mean size (0.14 eV without RPBE)", "signs": "too near zero to tell"}, "rates": {"about": "By transition-state theory, at kT/h over the highest in free energy of the top and the two sides, with no tunnelling, diffusion or count of equivalent paths. Where two fragments meet, a constant is per site, and is to be multiplied by both coverages. The adsorbate's atoms vibrate harmonically on a rigid slab, with imaginary modes and those under 50 cm⁻¹ raised to that, which understates the entropy of what is loosely bound.", "°C": [200, 300, 400], "forward": {"rev-vdW-DF2_zero_point_change_to_the_top_eV": -0.05, "rev-vdW-DF2_prefactor_over_the_top_at_300_°C_per_s": "2.2e+12", "log10_rate_constant_per_s": {"rev-vdW-DF2": [5.0, 6.3, 7.2], "r²SCAN+rVV10": [5.6, 6.8, 7.7], "optB88-vdW": [5.8, 7.0, 7.8], "RPBE": [5.1, 6.4, 7.3], "range": [0.8, 0.7, 0.6], "range_without_RPBE": [0.8, 0.7, 0.6]}}, "backward": {"rev-vdW-DF2_zero_point_change_to_the_top_eV": 0.0, "rev-vdW-DF2_prefactor_over_the_top_at_300_°C_per_s": "2.0e+11", "log10_rate_constant_per_s": {"rev-vdW-DF2": [6.1, 7.0, 7.6], "r²SCAN+rVV10": [5.3, 6.3, 7.0], "optB88-vdW": [6.0, 6.9, 7.5], "RPBE": [3.2, 4.6, 5.6], "range": [2.9, 2.4, 2.0], "range_without_RPBE": [0.8, 0.7, 0.6]}}}, "in_rev-vdW-DF2": {"apart": {"Hf(CH3)2(Cp)*": "Hf to 4 Hf and 1 N; C to 1 Hf (×2); H to 1 Hf (×2)", "Hf(CH3)(Cp)*": "Hf to 4 Hf and 1 N; C to 1 Hf (×2)", "CH3*": "C to 1 Hf"}, "along_the_path": {"before": {"eV_against_the_top_on_the_structures_mesh": -0.65, "parting_Hf1–C6_Å": 2.33, "bonded": "Hf to 4 Hf and 1 N; C to 1 Hf (×2); H to 1 Hf (×2)"}, "top": {"eV_against_the_top_on_the_structures_mesh": 0.0, "parting_Hf1–C6_Å": 3.45, "bonded": "Hf to 4 Hf and 1 N; C to 1 Hf (×3)"}, "after": {"eV_against_the_top_on_the_structures_mesh": -0.01, "parting_Hf1–C6_Å": 3.67, "bonded": "Hf to 4 Hf and 1 N; C to 1 Hf (×2); C to 2 Hf; H to 1 Hf"}}, "at_the_top": {"bonds_to_the_slab_Å": {"Hf1–N(s)": [2.11], "Hf1–Hf(s)": [3.05, 3.11, 3.12, 3.2], "C2–Hf(s)": [2.52], "C6–Hf(s)": [2.38], "C10–Hf(s)": [2.75]}, "own_bonds_Å": {"Hf1–C2": 2.3, "Hf1–C10": 2.45, "Hf1–C12": 2.47, "C10–C12": 1.44, "Hf1–C14": 2.53, "C12–C14": 1.42, "Hf1–C16": 2.55, "C14–C16": 1.42, "Hf1–C18": 2.5, "C10–C18": 1.44, "C16–C18": 1.42}, "bader_charge_e": -0.66, "bader_charges_e": {"Hf1": 1.36, "C2": -0.62, "C6": -0.42, "C10": -0.31, "C12": -0.16, "C14": -0.14, "C16": -0.14, "C18": -0.15}, "work_function_eV": {"clean": 2.87, "with_it": 3.15}, "d_band_centre_of_the_bonded_atoms_when_clean_eV": 1.44, "largest_move_of_a_slab_atom_Å": 0.26, "wavenumbers_cm-1": "47 72 76 86 104 106 130 145 187 207 242 249 254 280 303 339 371 467 479 531 584 587 604 733 748 769 802 821 861 862 964 982 1032 1046 1091 1167 1184 1225 1318 1331 1347 1350 1371 1389 1399 1404 2559 2818 2863 2893 2937 2954 2975 3117 3130 3144 3150", "structure_Å": "Hf1 0.00 0.00 2.07; C2 0.98 2.03 2.49; H3 1.37 3.00 2.10; H4 1.74 1.73 3.25; H5 0.06 2.33 3.03; C6 3.34 -0.84 2.21; H7 4.45 -0.58 2.15; H8 3.38 -1.82 2.71; H9 2.96 -0.11 2.94; C10 -1.02 -2.13 2.69; H11 -1.41 -2.99 2.12; C12 0.26 -2.10 3.34; H13 1.10 -2.77 3.13; C14 0.21 -1.10 4.34; H15 1.04 -0.82 4.99; C16 -1.08 -0.51 4.32; H17 -1.41 0.31 4.96; C18 -1.85 -1.13 3.31; H19 -2.89 -0.93 3.08; Hf(s) 1.16 2.00 -0.02; Hf(s) 2.27 -1.09 0.09; Hf(s) -1.98 0.99 -0.02; Hf(s) -0.88 -2.12 -0.05; N(s) 0.17 -0.05 -0.04"}}, "doubts": ["Some of these results are doubtful; see the notes after them."], "notes_on_the_results": {"doubts": ["On a rigid slab the saddle has no imaginary mode, so its lowest one is left out of the rates."]}, "run_times": ["a search for a fragment's poses with the learned potential PET-MAD (99 atoms): 601 s on 16 vCPUs (AMD EPYC).", "a search for a step's saddles with the learned potential PET-MAD (99 atoms): 1,978 s on 16 vCPUs (AMD EPYC).", "rev-vdW-DF2 search for a saddle and its ends in our DFT code, with the learned potential PET-MAD choosing the steps, 2 runs (99 atoms): 647 to 12,631 s each on 16 vCPUs (AMD EPYC, Intel Xeon).", "rev-vdW-DF2 relaxation of a slab in our DFT code (80 atoms): 41 s on 16 vCPUs (AMD EPYC).", "rev-vdW-DF2 single point on a slab in our DFT code, with a search for lower electronic states, 3 runs (80 to 99 atoms): 50 to 961 s each on 16 vCPUs (AMD EPYC, Intel Xeon).", "r²SCAN+rVV10 single point on a slab in our DFT code, with a search for lower electronic states, 2 runs (80 to 99 atoms): 185 to 498 s each on 16 vCPUs (AMD EPYC, Intel Xeon).", "optB88-vdW single point on a slab in our DFT code, with a search for lower electronic states, 2 runs (80 to 99 atoms): 68 to 77 s each on 16 vCPUs (AMD EPYC).", "RPBE single point on a slab in our DFT code, with a search for lower electronic states, 2 runs (80 to 99 atoms): 60 to 125 s each on 16 vCPUs (AMD EPYC).", "searches for saddles and their ends with a learned potential, and not DFT (99 atoms): 29 s on one shared H100.", "rev-vdW-DF2 force constants of an adsorbate by finite differences in our DFT code, 4 runs (99 atoms): 720 to 1,952 s each on 16 vCPUs (AMD EPYC, Intel Xeon)."]}